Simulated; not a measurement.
{"formula": "Bi2Cu2O2TeSe", "space_group": "P4mm", "property": "Seebeck coefficient against doping and temperature", "of": {"carriers": "electrons"}, "method": {"name": "Boltzmann equation at a constant relaxation time, on r²SCAN's bands with spin–orbit coupling", "program": "The DFT code and BoltzTraP2 26.3.1", "known_error": "In our tests on six undoped semimetals at 300 K, it had the wrong sign in four, and missed the measured coefficients by 9 to 177 μV/K. In later tests with the DFT code on ScAs and WSi₂, whose bands overlap by over 1 eV, it had the right signs, and missed their small coefficients by up to 7 μV/K. In our tests on 18 doped crystals with gaps under 1 eV in r²SCAN, it missed 76 measured coefficients by 24 μV/K in the median, and nine in ten by under 100. Our checks add no k-points between the lines that a note describes, so a value can occasionally be off by several times what they show, above all where many bands cross near an edge, as in a supercell."}, "notes": ["Each mass is that of one parabolic band with as many electrons and the same conductivity or Seebeck coefficient. Those are of the electrons alone, and count the undoped crystal's own among them.", "While one sign of carrier conducts, the coefficient depends on how the relaxation time changes with energy, and not on its length. The second set of values has scattering in proportion to the density of states, which in doped crystals missed measurements by more, nearly always falling short, and sometimes had the wrong sign.", "Doping only moves the Fermi level in the static crystal's bands, which is crude at 10²¹ per cm³. Phonon drag and polarons are left out, and whether the crystal can be so doped or so heated isn't calculated.", "The remaining notes are on the crystal's structure and ground state.", "r²SCAN puts Cu's and Ag's filled d levels too high, so such a compound's gap is typically 0.6 to 1.1 eV too narrow, and can close.", "With spin–orbit coupling a gap in r²SCAN is usually too narrow, so it needn't be nearer the real one than the gap without."], "caution": "Some of these results are doubtful; see the notes after them.", "structure": {"cell": {"a": 3.973, "c": 9.343}, "sites": [["Bi", "1a", 0, 0, 0], ["Bi", "1b", 0.5, 0.5, 0.2642], ["Cu", "2c", 0.5, 0, 0.6536], ["O", "2c", 0.5, 0, 0.1286], ["Te", "1a", 0, 0, 0.4628], ["Se", "1b", 0.5, 0.5, 0.8128]], "relaxed_in": "r²SCAN", "starting_structure": "a calculated one from the Open Quantum Materials Database"}, "values": {"net_doping_per_cm3": [1e+18, 1e+19, 1e+20, 1e+21], "seebeck_coefficient_microvolt_per_K": {"300 K": [14, -25, -59, -38], "600 K": [10, -1, -76, -73], "900 K": [-16, -21, -65, -99]}, "seebeck_coefficient_with_scattering_by_density_of_states_microvolt_per_K": {"300 K": [null, null, -31, 1], "600 K": [-75, -73, -48, 4], "900 K": [-60, -59, -48, 2]}, "seebeck_coefficient_by_axis_microvolt_per_K": {"a": {"300 K": [9, -29, -57, -35], "600 K": [10, 0, -70, -67], "900 K": [-5, -10, -52, -92]}, "c": {"300 K": [186, 148, -149, -51], "600 K": [4, -21, -228, -97], "900 K": [-162, -168, -216, -130]}}, "conductivity_over_relaxation_time_1e18_per_ohm_m_s": {"300 K": [2.7, 2.8, 8.5, 58], "600 K": [7.7, 7.7, 10, 55], "900 K": [14, 14, 15, 51]}, "conductivity_over_relaxation_time_by_axis_1e18_per_ohm_m_s": {"a": {"300 K": [3.9, 4.2, 13, 69], "600 K": [11, 11, 14, 66], "900 K": [19, 19, 21, 62]}, "c": {"300 K": [0.22, 0.2, 0.32, 36], "600 K": [0.82, 0.82, 1.2, 33], "900 K": [2.9, 2.9, 3.8, 30]}}, "undoped_seebeck_coefficient_microvolt_per_K": {"300 K": 19, "600 K": 11, "900 K": -15}, "undoped_seebeck_coefficient_with_scattering_by_density_of_states_microvolt_per_K": {"300 K": null, "600 K": -75, "900 K": -60}, "undoped_seebeck_coefficient_by_axis_microvolt_per_K": {"a": {"300 K": 14, "600 K": 12, "900 K": -5}, "c": {"300 K": 190, "600 K": 6, "900 K": -161}}, "undoped_conductivity_over_relaxation_time_1e18_per_ohm_m_s": {"300 K": 2.7, "600 K": 7.7, "900 K": 14}, "undoped_conductivity_over_relaxation_time_by_axis_1e18_per_ohm_m_s": {"a": {"300 K": 3.9, "600 K": 11, "900 K": 19}, "c": {"300 K": 0.22, "600 K": 0.82, "900 K": 2.9}}, "undoped_carriers_of_each_sign_per_cm3": {"300 K": 1.8e+19, "600 K": 6.1e+19, "900 K": 1.3e+20}, "fermi_level_above_the_conduction_band_bottom_eV": {"300 K": [0.06, 0.07, 0.17, 0.47], "600 K": [0.1, 0.11, 0.16, 0.45], "900 K": [0.14, 0.14, 0.18, 0.42]}, "conductivity_mass_in_electron_masses": {"300 K": [0.27, 0.27, 0.33, 0.49], "600 K": [0.33, 0.34, 0.36, 0.51], "900 K": [0.4, 0.4, 0.42, 0.55]}, "seebeck_mass_in_electron_masses": {"300 K": [0.44, 0.45, 0.44, 1.3], "600 K": [0.5, 0.5, 0.55, 1.3], "900 K": [0.69, 0.69, 0.74, 1.2]}, "highest_power_factor_over_relaxation_time_1e10_W_per_m_K2_s": {"300 K": 8.4, "600 K": 29, "900 K": 50}, "doping_at_that_power_factor_per_cm3": {"300 K": 1e+21, "600 K": 1e+21, "900 K": 1e+21}, "seebeck_coefficient_at_that_power_factor_microvolt_per_K": {"300 K": -38, "600 K": -73, "900 K": -99}, "with_a_coefficient_of_at_least_100_microvolt_per_K": {"highest_power_factor_over_relaxation_time_1e10_W_per_m_K2_s": {"900 K": 50}, "doping_at_that_power_factor_per_cm3": {"900 K": 1e+21}, "seebeck_coefficient_at_that_power_factor_microvolt_per_K": {"900 K": -100}}, "gap_of_these_bands_eV": 0.0}, "ground_state": {"method": "r²SCAN", "program": "dft", "energy_above_hull_meV_per_atom": 24, "magnetic_order": "none"}, "notes_on_the_results": {"notes": ["The undoped crystal's own electrons and holes change the coefficient by 10 μV/K or more up to 10¹⁹ per cm³ at 300 K, up to 10²⁰ at 600 K and up to 10²⁰ at 900 K, and the second set's often at heavier doping and lower temperature too. Those values, of which some even have their sign reversed, hang on the gap, and on giving electrons and holes the same relaxation time. r²SCAN can close a real gap. HSE06 gives these bands a gap of 0.24 eV.", "The bands have next to no gap or overlap, against a gap of 0.18 eV without spin–orbit coupling. A narrow gap or an overlap can change much with the method, and these results with it.", "Within 0.3 eV of their bottom, the conduction bands have minima at Z (one valley), at M (one valley, 0.21 eV higher) and at a point near k = (0.34, 0.34, 0.5) (4 valleys, in one spin–orbit branch, 0.29 eV higher). Here k is in the reciprocal axes of the conventional cell. Valleys with a barrier of under 15 meV between them count as one. Where the coupling parts the spins, a valley that is named for a point may lie beside it. Where two bands cross, the interpolation can make the crossing look like a valley.", "The sums count the calculated bands' states within 1.2 eV of the band edges, with BoltzTraP2's limit on the Fermi function's argument (fd._FD_XMAX) set to 60. For the second set, our script finds the mean squared velocity at each energy in bins of 0.005 meV, on up to eight randomly shifted k-meshes.", "BoltzTraP2 interpolated the bands from 1,666 k-points that symmetry leaves distinct, and misses further points near the edges by about 1 meV. The crystal's lattice planes lie up to 9.3 Å apart, so each k-point near a band edge was put on a line of 16 across the zone, at right angles to those planes. As a check, the sums were repeated with lines of half as many, and with a Fourier series that is smoother from one line to the next, and on a coarser mesh of the interpolated bands, each time with other random shifts. That changes the given tables of Seebeck coefficients and conductivities by 3% or less, with a coefficient's size taken as at least 86 μV/K and at most 500. Any that it changes by over 5%, or doesn't give, is null, as is an axis's coefficient wherever its conductivity is. So is any mass or power factor that rests on one, or itself changes by over 10%, or whose best doping isn't settled.", "The undoped values hang on the gap, and the coefficient above all on the assumption that electrons and holes have the same relaxation time. At 600 K the two sets disagree even in its sign, so the bands alone don't settle it.", "The values without an axis are for grains of all orientations side by side. It can conduct under 5% as well along c as it does at best, so the coefficient there is of little use, and a few carriers of the other sign can set it.", "The highest power factor is sought among the dopings of 10¹⁷ to 10²¹ per cm³ that give the coefficient the carriers' own sign, and leave the Fermi level within 0.5 eV of the gap. At 300, 600 and 900 K it is still rising at one of those limits. At 300, 600 and 900 K its coefficient is under 100 μV/K in size, so the carriers' own conduction of heat would leave a poor thermoelectric."]}, "run_times": {"this_property": ["r²SCAN+SOC single point with band energies, 4 runs (8 atoms, 128 k-points): from 15 s (bands at 40 k-points) to 46 s (bands at 215 k-points) on 16 vCPUs (AMD EPYC), summing to 2.2 min.", "r²SCAN+SOC single point with band energies, 5 runs (8 atoms, 128 k-points): from 4.2 min (bands at 213 k-points) to 5.4 min (bands at 212 k-points) on 4 vCPUs (Intel Xeon), summing to 25 min.", "BoltzTraP2, band interpolation and Boltzmann transport, 4 runs (8 atoms, 12 bands): from 53 s to 1.8 min (both of those: 1,666 irreducible k-points) on 4 vCPUs (AMD EPYC), summing to 5.2 min.", "BoltzTraP2, band interpolation and search for valleys (8 atoms, 12 bands, 610 irreducible k-points): 25 s on 4 vCPUs (AMD EPYC).", "Together these used 2.6 vCPU-hours."]}}